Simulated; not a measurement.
{"formula": "PbTiO3", "space_group": "C2/c", "property": "point defect", "of": {"defect": "Nb on Ti's site", "site": ["Ti", "4e", 0, 0.6977, 0.25]}, "method": {"name": "HSE06 supercell at one k-point, with the atoms held where r²SCAN left them after a search in PBEsol, and corrected for its size", "program": "VASP 6.6.1, with our DFT code for the band gap and the permittivities, and pydefect 0.10.1 for the correction"}, "notes": ["Charges from +1 to −1 were calculated, in a supercell of 60 atoms whose images lie 9.5 Å apart. There, at one mean-value k-point, away from Γ, VASP relaxed twelve defect structures with PBEsol, and then, with r²SCAN, the best at each charge that the defect held. A relaxation stops, often at its first step in the second functional, once it is predicted to gain under 4 meV more in the first or 8 meV in the second, and that gain is counted. One that runs out of steps may have up to 50 meV left. The size correction (after Kumagai and Oba) uses a static permittivity of 22 to 56 by axis. Of two sites it is on the one that is lowest at a charge of +1, by 0.05 eV in PBEsol. Its other charges were started only there, and on another site its levels may differ.", "Each charge's spin was chosen at a k-point that splits degenerate levels, and in PBEsol unless another came close there, so a higher one may be the true one. Only the nearest neighbours are listed, so longer bonds may be left out.", "The remaining notes are on the crystal's structure and ground state.", "In a wide-gap oxide of Ti, V, Nb, Ta, Mo or W, the gap in r²SCAN is typically 0 to 15% below the measured edge of absorption, by our tests."], "caution": "Some of these results are doubtful; see the notes after them.", "values": {"host_band_gap_eV": 3.85, "stable_charges": [1, 0, -1], "transition_levels": [{"charges": "+1/0", "above_valence_band_eV": 3.35, "below_conduction_band_eV": 0.51}, {"charges": "0/-1", "above_valence_band_eV": 3.67, "below_conduction_band_eV": 0.18}]}, "structure": {"cell": {"a": 10.282, "b": 11.968, "c": 5.163, "beta": 88.39}, "sites": [["Pb", "8f", 0.1973, 0.1523, 0.2499], ["Ti", "4e", 0, 0.4304, 0.25], ["Ti", "4e", 0, 0.6977, 0.25], ["O", "8f", 0.0962, 0.4388, 0.9158], ["O", "8f", 0.102, 0.323, 0.4198], ["O", "8f", 0.1381, 0.2159, 0.8516]], "relaxed_in": "r²SCAN", "starting_structure": "a calculated one from the Alexandria database"}, "ground_state": {"method": "r²SCAN", "program": "our DFT code", "energy_above_hull_meV_per_atom": 44, "magnetic_order": "none"}, "notes_on_the_results": {"notes": ["VASP then ran HSE06 on three of the defect's structures and on the perfect cell, with the atoms held. Those are the states that were stable in r²SCAN or might become so, with any other spin that lay lowest in PBEsol but that neither of the two could hold, and the hybrid hasn't tested any other charge. The valence-band top is the perfect cell's highest level, moved by r²SCAN's step from its k-point to the true top, and the gap of 3.9 eV is HSE06's by our DFT code. These values leave out spin–orbit coupling, which narrows the ground state's gap by 0.09 eV.", "As the Fermi level rises through the gap, the defect's charge goes from +1 to 0, then −1. (+1/0) lies 3.35 eV above the valence-band top and 0.51 eV below the conduction-band bottom. (0/−1) lies 3.67 eV above the valence-band top and 0.18 eV below the conduction-band bottom.", "Counting from the valence-band top, the study from r²SCAN's energies, in the same gap, has (+1/0) at 3.22 eV; (0/−1) unsettled at 3.62 eV. That study's energy at a charge of 0 isn't plain r²SCAN's, whose self-interaction tends to spread a carrier. The trapped electron's energy is taken from its orbital, as calculated in the same structure without that carrier.", "At a charge of +1, it has 6 O at 1.90 to 2.15 Å, where Ti had 6 O at 1.84 to 2.10 Å. At a charge of 0, with one unpaired electron and 67% of the atoms' spin on one Ti, it has 6 O at 1.89 to 2.17 Å, where Ti had 6 O at 1.84 to 2.10 Å. At a charge of −1, it has 6 O at 1.89 to 2.20 Å, where Ti had 6 O at 1.84 to 2.10 Å.", "At a charge of −1, HSE06 leaves a force of 0.8 eV/Å, net of any in the perfect cell, on an atom, so that state might gain up to some tenths of an eV by relaxing. With self-interaction taken out, the study in r²SCAN traps an electron 0.63 eV from the conduction-band bottom, at a charge of 0. Methods can differ by half an eV or more on such a carrier, even on one structure.", "Where Nb has a partly filled d or f shell, its levels are less sure, since its structures and spins come from semilocal functionals, and a hybrid too can misplace such a shell. At a charge of −1 the extra electrons spread widely from each of the search's usual starting structures that settled in PBEsol, whose conduction band lies too low. So four distorted starting structures were relaxed again at a k-point where that band lies 0.08 eV higher. The lowest structure that kept those electrons localised was relaxed in r²SCAN at the usual k-point, and kept them there too.", "In the study in r²SCAN, the last electron at a charge of −1 is bound hardly more deeply, if at all, than one that traps itself in the perfect crystal, which gains 0.45 eV with its self-interaction avoided. So it may belong or pass to the host, and that charge may not be stable. In such a compound of Pb and Ti, HSE06's gap may be too wide as well as too narrow, and the levels' depths err with it.", "The remaining notes are on the crystal's structure and ground state.", "The crystal's relaxation moved far from the starting structure.", "The crystal lies 44 meV per atom above another structure of this formula, a measured one (COD 2107521) in space group P4mm."], "on_the_method": {"known_error": "Twenty donors' levels were 0.13 eV from measured ones on average, but the eight deeper than 0.1 eV were 0.3 off and the worst 1.2."}}, "run_times": {"this_property": ["Our DFT code, r²SCAN single point (20 atoms, 30 k-points): 6 s on 4 vCPUs (AMD EPYC).", "Our DFT code, HSE06 single point with band energies (20 atoms, 16 k-points, bands at 3 k-points): 80 s on 16 vCPUs (Intel Xeon).", "Our DFT code, r²SCAN single point with band energies (20 atoms, 54 k-points, bands at 4 k-points): 16 s on 4 vCPUs (Intel Xeon).", "Our DFT code, r²SCAN DFPT Γ-point phonons, permittivity and Born charges with their ground state (20 atoms, 30 k-points, further k-points of its own for the field's response): 29 s on 16 vCPUs (AMD EPYC).", "pydefect, finite-size charge corrections, 21 runs: 2 to 3 s each on 4 vCPUs, summing to 46 s.", "Its runs, timed or not, include those on the perfect crystal, and the semilocal search for the defect's structures."]}}